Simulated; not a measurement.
{"material": "amorphous Sm₀.₆Al₀.₄O₁.₅ on 4H-SiC", "family": "amorphous insulators on GaN and silicon carbide", "design": {"channel": "4H-SiC", "host": "Sm", "guest": "Al", "share": 0.4, "nitrogen": 0}, "what": "one periodic stack of amorphous Sm₀.₆Al₀.₄O₁.₅ and 4H-SiC(0001), with two interfaces", "formula": "Al16Sm24C120H24O72Si120", "method": "Quenched from the melt with the learned potential PET-MAD, and partly relaxed in r²SCAN (our DFT code) with the channel's inner planes held. The barriers use this stack's line-up, HSE06 edges for the channel, and dielectric-dependent PBE0 edges for the vibrating glass. The channel is two mirrored halves, whose backs are capped with hydrogen and face each other across a gap.", "check_against_measurements": {"summary": "Barriers for holes were compared with 18 photoemission values from three groups, mostly of simple oxides on GaN. A change of insulator within one group's values was 0.63 eV off, against 1.03 eV for predicting no change, but among the metal oxides alone it was hardly better than predicting no change. Barriers for electrons failed the same check (1.6 eV off, no better than no change), and oxynitrides, the interface's own dipole and the other properties are unchecked.", "properties": {"barrier for holes": {"bar": "missed, with an error in a change of 0.63 eV, where 0.5 was allowed and predicting no change gives 1.03", "least_change_taken_as_resolved": "0.65 eV"}}, "failed": {"barrier for electrons": "an error in a change of 1.63 eV, against a bar of 0.50 and 1.60 for predicting no change"}}, "known_limit": "Against 12 measured cases on GaN and SiC, ten of this method's conduction edges were within about 0.8 eV, as often high as low. MgO's was about 3 eV too low, and that of an oxide of Al and Ti 1.5 eV too high. So a change in the barrier for electrons between insulators was no better than predicting none. Where our DFT code holds a lanthanide's 4f shell in the core, it uses pslibrary's PAW files with an added f projector. That projector was set by agreement with VASP, so a repeat in VASP isn't wholly independent.", "caveats": ["The learned potential treated Sm as Y. DFT has Sm with its 4f shell in the core, so the edges leave out any 4f levels.", "By our own rule, a cell is partly crystallised if its cations' strongest Bragg peak is over half a perfect crystal's. Glassy ones have 0.15 to 0.4 of it, and some lie between.", "The hybrid's gaps of these glasses can miss those of real films by about 2 eV either way. Silica's is 9.9 eV against a measured 8.9 (Afanas'ev and Stesmans, 2000), and MgO's barriers on GaN are 2.3 eV for holes and 0.1 for electrons, against a measured 1.2 and 2.8 (Supardan and colleagues, 2019)."], "quench_ps": 13.8, "partly_crystallised": false, "strongest_bragg_peak_of_the_cations": 0.269, "barriers_ev": {"electrons": 0.525, "holes": 2.36}, "r2scan_gap_at_one_k_point_ev": 2.689, "largest_force_left_ev_angstrom": 0.57, "structure_from_learned_potential": {"lattice_angstrom": [[9.228, 5.328, 0.0], [-9.228, 5.328, 0.0], [0.0, 0.0, 46.329]], "sites_fractional": [["Si", 0.9993, 0.5053, 0.5908], ["Si", 0.1634, 0.8313, 0.5919], ["Si", 0.0024, 0.0026, 0.5936], ["Si", 0.1752, 0.3356, 0.5915], ["Si", 0.3344, 0.6679, 0.5925], ["Si", 0.334, 0.1613, 0.5924], ["Si", 0.5069, 0.4959, 0.5914], ["Si", 0.6647, 0.8298, 0.5927], ["Si", 0.5009, 0.9986, 0.5908], ["Si", 0.668, 0.3314, 0.5912], ["Si", 0.8333, 0.6714, 0.5912], ["Si", 0.8289, 0.1638, 0.5913], ["C", 0.1676, 0.6673, 0.578], ["C", 0.3328, 0.9964, 0.5783], ["C", 0.1693, 0.1667, 0.5787], ["C", 0.3391, 0.5019, 0.5787], ["C", 0.501, 0.833, 0.5782], ["C", 0.5001, 0.3279, 0.578], ["C", 0.6659, 0.6665, 0.5776], ["C", 0.833, 0.9988, 0.5794], ["C", 0.6667, 0.1658, 0.5773], ["C", 0.8317, 0.5011, 0.5779], ["C", 0.0013, 0.8368, 0.5781], ["C", 0.0015, 0.3336, 0.58], ["Si", 0.167, 0.6671, 0.5372], ["Si", 0.3329, 0.9993, 0.5373], ["Si", 0.1671, 0.1664, 0.5376], ["Si", 0.3347, 0.5005, 0.5375], ["Si", 0.5001, 0.833, 0.5374], ["Si", 0.4997, 0.3322, 0.5372], ["Si", 0.6663, 0.6668, 0.5371], ["Si", 0.8332, 0.9994, 0.5378], ["Si", 0.6665, 0.1664, 0.5368], ["Si", 0.8328, 0.5003, 0.5371], ["Si", 0.0003, 0.8344, 0.5374], ["Si", 0.0003, 0.3333, 0.5377], ["C", 0.1667, 0.5, 0.5237], ["C", 0.3333, 0.8333, 0.5237], ["C", 0.1667, 1.0, 0.5237], ["C", 0.3333, 0.3333, 0.5237], ["C", 0.5, 0.6667, 0.5237], ["C", 0.5, 0.1667, 0.5237], ["C", 0.6667, 0.5, 0.5237], ["C", 0.8333, 0.8333, 0.5237], ["C", 0.6667, 1.0, 0.5237], ["C", 0.8333, 0.3333, 0.5237], ["C", 0.0, 0.6667, 0.5237], ["C", 0.0, 0.1667, 0.5237], ["Si", 0.1667, 0.5, 0.4828], ["Si", 0.3333, 0.8333, 0.4828], ["Si", 0.1667, 1.0, 0.4828], ["Si", 0.3333, 0.3333, 0.4828], ["Si", 0.5, 0.6667, 0.4828], ["Si", 0.5, 0.1667, 0.4828], ["Si", 0.6667, 0.5, 0.4828], ["Si", 0.8333, 0.8333, 0.4828], ["Si", 0.6667, 1.0, 0.4828], ["Si", 0.8333, 0.3333, 0.4828], ["Si", 0.0, 0.6667, 0.4828], ["Si", 0.0, 0.1667, 0.4828], ["C", 0.1667, 0.6667, 0.4692], ["C", 0.3333, 0.0, 0.4692], ["C", 0.1667, 0.1667, 0.4692], ["C", 0.3333, 0.5, 0.4692], ["C", 0.5, 0.8333, 0.4692], ["C", 0.5, 0.3333, 0.4692], ["C", 0.6667, 0.6667, 0.4692], ["C", 0.8333, 0.0, 0.4692], ["C", 0.6667, 0.1667, 0.4692], ["C", 0.8333, 0.5, 0.4692], ["C", 0.0, 0.8333, 0.4692], ["C", 0.0, 0.3333, 0.4692], ["Si", 0.1667, 0.6667, 0.4285], ["Si", 0.3333, 0.0, 0.4285], ["Si", 0.1667, 0.1667, 0.4285], ["Si", 0.3333, 0.5, 0.4285], ["Si", 0.5, 0.8333, 0.4285], ["Si", 0.5, 0.3333, 0.4285], ["Si", 0.6667, 0.6667, 0.4285], ["Si", 0.8333, 0.0, 0.4285], ["Si", 0.6667, 0.1667, 0.4285], ["Si", 0.8333, 0.5, 0.4285], ["Si", 0.0, 0.8333, 0.4285], ["Si", 0.0, 0.3333, 0.4285], ["C", 1.0, 0.5, 0.415], ["C", 0.1667, 0.8333, 0.415], ["C", 0.0, 0.0, 0.415], ["C", 0.1667, 0.3333, 0.415], ["C", 0.3333, 0.6667, 0.415], ["C", 0.3333, 0.1667, 0.415], ["C", 0.5, 0.5, 0.415], ["C", 0.6667, 0.8333, 0.415], ["C", 0.5, 1.0, 0.415], ["C", 0.6667, 0.3333, 0.415], ["C", 0.8333, 0.6667, 0.415], ["C", 0.8333, 0.1667, 0.415], ["Si", 1.0, 0.5, 0.3741], ["Si", 0.1667, 0.8333, 0.3741], ["Si", 0.0, 0.0, 0.3741], ["Si", 0.1667, 0.3333, 0.3741], ["Si", 0.3333, 0.6667, 0.3741], ["Si", 0.3333, 0.1667, 0.3741], ["Si", 0.5, 0.5, 0.3741], ["Si", 0.6667, 0.8333, 0.3741], ["Si", 0.5, 1.0, 0.3741], ["Si", 0.6667, 0.3333, 0.3741], ["Si", 0.8333, 0.6667, 0.3741], ["Si", 0.8333, 0.1667, 0.3741], ["C", 0.1667, 0.6667, 0.3605], ["C", 0.3333, 0.0, 0.3605], ["C", 0.1667, 0.1667, 0.3605], ["C", 0.3333, 0.5, 0.3605], ["C", 0.5, 0.8333, 0.3605], ["C", 0.5, 0.3333, 0.3605], ["C", 0.6667, 0.6667, 0.3605], ["C", 0.8333, 0.0, 0.3605], ["C", 0.6667, 0.1667, 0.3605], ["C", 0.8333, 0.5, 0.3605], ["C", 0.0, 0.8333, 0.3605], ["C", 0.0, 0.3333, 0.3605], ["H", 0.1667, 0.6667, 0.3374], ["H", 0.3333, 0.0, 0.3374], ["H", 0.1667, 0.1667, 0.3374], ["H", 0.3333, 0.5, 0.3374], ["H", 0.5, 0.8333, 0.3374], ["H", 0.5, 0.3333, 0.3374], ["H", 0.6667, 0.6667, 0.3374], ["H", 0.8333, 0.0, 0.3374], ["H", 0.6667, 0.1667, 0.3374], ["H", 0.8333, 0.5, 0.3374], ["H", 0.0, 0.8333, 0.3374], ["H", 0.0, 0.3333, 0.3374], ["Si", 0.0014, 0.504, 0.0], ["Si", 0.1652, 0.8335, 0.0008], ["Si", 0.0008, 0.0065, 0.9994], ["Si", 0.1662, 0.3366, 0.999], ["Si", 0.3302, 0.6732, 0.0004], ["Si", 0.3334, 0.1687, 0.9992], ["Si", 0.4995, 0.5058, 0.9987], ["Si", 0.6658, 0.8402, 0.9987], ["Si", 0.5013, 0.0062, 0.001], ["Si", 0.6663, 0.3386, 0.0016], ["Si", 0.835, 0.6743, 0.998], ["Si", 0.8366, 0.1739, 0.0018], ["C", 0.1641, 0.6679, 0.0147], ["C", 0.3334, 0.002, 0.0135], ["C", 0.1686, 0.1714, 0.0129], ["C", 0.3326, 0.5049, 0.0126], ["C", 0.4999, 0.8381, 0.0133], ["C", 0.4984, 0.3379, 0.0136], ["C", 0.6676, 0.6731, 0.0121], ["C", 0.8323, 0.0041, 0.0133], ["C", 0.668, 0.1713, 0.0144], ["C", 0.835, 0.5062, 0.0126], ["C", 0.9999, 0.8379, 0.0132], ["C", 0.0013, 0.3384, 0.014], ["Si", 0.1659, 0.6664, 0.0548], ["Si", 0.3333, 0.0003, 0.0544], ["Si", 0.1673, 0.1676, 0.0539], ["Si", 0.3332, 0.5005, 0.0538], ["Si", 0.5001, 0.834, 0.0543], ["Si", 0.4992, 0.3343, 0.0542], ["Si", 0.6671, 0.6681, 0.0536], ["Si", 0.8329, 0.0001, 0.0543], ["Si", 0.6668, 0.1672, 0.055], ["Si", 0.834, 0.5017, 0.054], ["Si", 0.9996, 0.8339, 0.054], ["Si", 0.0005, 0.3343, 0.0546], ["C", 0.1667, 0.5, 0.0678], ["C", 0.3333, 0.8333, 0.0678], ["C", 0.1667, 1.0, 0.0678], ["C", 0.3333, 0.3333, 0.0678], ["C", 0.5, 0.6667, 0.0678], ["C", 0.5, 0.1667, 0.0678], ["C", 0.6667, 0.5, 0.0678], ["C", 0.8333, 0.8333, 0.0678], ["C", 0.6667, 1.0, 0.0678], ["C", 0.8333, 0.3333, 0.0678], ["C", 0.0, 0.6667, 0.0678], ["C", 0.0, 0.1667, 0.0678], ["Si", 0.1667, 0.5, 0.1087], ["Si", 0.3333, 0.8333, 0.1087], ["Si", 0.1667, 1.0, 0.1087], ["Si", 0.3333, 0.3333, 0.1087], ["Si", 0.5, 0.6667, 0.1087], ["Si", 0.5, 0.1667, 0.1087], ["Si", 0.6667, 0.5, 0.1087], ["Si", 0.8333, 0.8333, 0.1087], ["Si", 0.6667, 1.0, 0.1087], ["Si", 0.8333, 0.3333, 0.1087], ["Si", 0.0, 0.6667, 0.1087], ["Si", 0.0, 0.1667, 0.1087], ["C", 0.1667, 0.6667, 0.1223], ["C", 0.3333, 0.0, 0.1223], ["C", 0.1667, 0.1667, 0.1223], ["C", 0.3333, 0.5, 0.1223], ["C", 0.5, 0.8333, 0.1223], ["C", 0.5, 0.3333, 0.1223], ["C", 0.6667, 0.6667, 0.1223], ["C", 0.8333, 0.0, 0.1223], ["C", 0.6667, 0.1667, 0.1223], ["C", 0.8333, 0.5, 0.1223], ["C", 0.0, 0.8333, 0.1223], ["C", 0.0, 0.3333, 0.1223], ["Si", 0.1667, 0.6667, 0.1631], ["Si", 0.3333, 0.0, 0.1631], ["Si", 0.1667, 0.1667, 0.1631], ["Si", 0.3333, 0.5, 0.1631], ["Si", 0.5, 0.8333, 0.1631], ["Si", 0.5, 0.3333, 0.1631], ["Si", 0.6667, 0.6667, 0.1631], ["Si", 0.8333, 0.0, 0.1631], ["Si", 0.6667, 0.1667, 0.1631], ["Si", 0.8333, 0.5, 0.1631], ["Si", 0.0, 0.8333, 0.1631], ["Si", 0.0, 0.3333, 0.1631], ["C", 1.0, 0.5, 0.1765], ["C", 0.1667, 0.8333, 0.1765], ["C", 0.0, 0.0, 0.1765], ["C", 0.1667, 0.3333, 0.1765], ["C", 0.3333, 0.6667, 0.1765], ["C", 0.3333, 0.1667, 0.1765], ["C", 0.5, 0.5, 0.1765], ["C", 0.6667, 0.8333, 0.1765], ["C", 0.5, 1.0, 0.1765], ["C", 0.6667, 0.3333, 0.1765], ["C", 0.8333, 0.6667, 0.1765], ["C", 0.8333, 0.1667, 0.1765], ["Si", 1.0, 0.5, 0.2174], ["Si", 0.1667, 0.8333, 0.2174], ["Si", 0.0, 0.0, 0.2174], ["Si", 0.1667, 0.3333, 0.2174], ["Si", 0.3333, 0.6667, 0.2174], ["Si", 0.3333, 0.1667, 0.2174], ["Si", 0.5, 0.5, 0.2174], ["Si", 0.6667, 0.8333, 0.2174], ["Si", 0.5, 1.0, 0.2174], ["Si", 0.6667, 0.3333, 0.2174], ["Si", 0.8333, 0.6667, 0.2174], ["Si", 0.8333, 0.1667, 0.2174], ["C", 0.1667, 0.6667, 0.231], ["C", 0.3333, 0.0, 0.231], ["C", 0.1667, 0.1667, 0.231], ["C", 0.3333, 0.5, 0.231], ["C", 0.5, 0.8333, 0.231], ["C", 0.5, 0.3333, 0.231], ["C", 0.6667, 0.6667, 0.231], ["C", 0.8333, 0.0, 0.231], ["C", 0.6667, 0.1667, 0.231], ["C", 0.8333, 0.5, 0.231], ["C", 0.0, 0.8333, 0.231], ["C", 0.0, 0.3333, 0.231], ["H", 0.1667, 0.6667, 0.2541], ["H", 0.3333, 0.0, 0.2541], ["H", 0.1667, 0.1667, 0.2541], ["H", 0.3333, 0.5, 0.2541], ["H", 0.5, 0.8333, 0.2541], ["H", 0.5, 0.3333, 0.2541], ["H", 0.6667, 0.6667, 0.2541], ["H", 0.8333, 0.0, 0.2541], ["H", 0.6667, 0.1667, 0.2541], ["H", 0.8333, 0.5, 0.2541], ["H", 0.0, 0.8333, 0.2541], ["H", 0.0, 0.3333, 0.2541], ["O", 0.9569, 0.4622, 0.777], ["Sm", 0.5625, 0.1429, 0.8179], ["Sm", 0.9846, 0.428, 0.8256], ["O", 0.509, 0.0083, 0.6267], ["Sm", 0.6656, 0.4984, 0.9323], ["O", 0.0142, 0.5003, 0.9634], ["O", 0.5034, 0.5173, 0.9637], ["Al", 0.8783, 0.8016, 0.8126], ["O", 0.6595, 0.8205, 0.6283], ["O", 0.6797, 0.0367, 0.6766], ["O", 0.9698, 0.8932, 0.891], ["O", 0.2508, 0.0557, 0.6878], ["Al", 0.6967, 0.4903, 0.8247], ["Sm", 0.4784, 0.629, 0.6545], ["Sm", 0.9917, 0.252, 0.7186], ["O", 0.2288, 0.2819, 0.7211], ["O", 0.6641, 0.036, 0.7994], ["Sm", 0.9807, 0.0892, 0.8623], ["O", 0.4859, 0.6552, 0.8328], ["O", 0.1874, 0.3431, 0.6274], ["O", 0.7826, 0.6641, 0.8416], ["O", 0.6827, 0.0827, 0.9144], ["Sm", 0.1114, 0.8824, 0.7188], ["Sm", 0.4413, 0.643, 0.9307], ["O", 0.5109, 0.2201, 0.7703], ["O", 0.1734, 0.5201, 0.7361], ["O", 0.5644, 0.5787, 0.904], ["Al", 0.377, 0.037, 0.7648], ["O", 0.6664, 0.3177, 0.6271], ["O", 0.7476, 0.8244, 0.7932], ["O", 0.438, 0.3781, 0.6769], ["Al", 0.5054, 0.1806, 0.9482], ["O", 0.5588, 0.4549, 0.7363], ["O", 0.0703, 0.2626, 0.7671], ["O", 0.5476, 0.1977, 0.6722], ["Sm", 0.0062, 0.3428, 0.648], ["O", 0.9619, 0.3122, 0.9089], ["O", 0.1467, 0.3341, 0.9642], ["O", 0.7215, 0.5121, 0.786], ["O", 0.3162, 0.5859, 0.6877], ["Al", 0.1647, 0.5882, 0.701], ["O", 0.3857, 0.945, 0.7947], ["O", 0.055, 0.5348, 0.8661], ["O", 0.9332, 0.824, 0.6877], ["O", 0.9329, 0.6814, 0.7397], ["O", 0.5248, 0.4839, 0.6267], ["Al", 0.683, 0.0285, 0.9487], ["Al", 0.1624, 0.6663, 0.9428], ["O", 0.32, 0.6904, 0.9655], ["Al", 0.5823, 0.3814, 0.6541], ["O", 0.2236, 0.0664, 0.7553], ["Al", 0.9068, 0.598, 0.7737], ["Sm", 0.3987, 0.5354, 0.7271], ["O", 0.509, 0.3767, 0.8198], ["O", 0.1558, 0.8262, 0.6276], ["O", 0.6559, 0.8615, 0.9629], ["Sm", 0.5168, 0.8034, 0.7955], ["Sm", 0.7382, 0.2925, 0.888], ["O", 0.5253, 0.0322, 0.9643], ["Al", 0.5354, 0.3947, 0.7754], ["Al", 0.2181, 0.2322, 0.7576], ["O", 0.3578, 0.382, 0.776], ["Sm", 0.827, 0.9393, 0.6622], ["O", 0.2071, 0.5162, 0.803], ["Al", 0.6081, 0.9747, 0.8834], ["Al", 0.1162, 0.4551, 0.7707], ["O", 0.1057, 0.7399, 0.9149], ["Sm", 0.2156, 0.2034, 0.6607], ["Sm", 0.3269, 0.9531, 0.657], ["O", 0.9821, 0.7237, 0.8014], ["O", 0.9397, 0.2153, 0.8286], ["Sm", 0.8711, 0.0667, 0.7906], ["O", 0.627, 0.7454, 0.6939], ["O", 0.4898, 0.742, 0.75], ["O", 0.3321, 0.1473, 0.628], ["O", 0.0018, 0.1678, 0.677], ["O", 0.158, 0.8128, 0.966], ["O", 0.0061, 0.0171, 0.6289], ["Sm", 0.5996, 0.9333, 0.7203], ["O", 0.1838, 0.3551, 0.8662], ["O", 0.7368, 0.508, 0.6756], ["Sm", 0.45, 0.2279, 0.7121], ["O", 0.84, 0.1823, 0.9651], ["O", 0.5733, 0.0907, 0.8626], ["O", 0.8372, 0.6778, 0.9624], ["O", 0.7497, 0.9616, 0.8664], ["Sm", 0.9822, 0.6932, 0.8757], ["Sm", 0.7447, 0.6367, 0.7116], ["O", 0.811, 0.1661, 0.6277], ["O", 0.8348, 0.684, 0.6257], ["O", 0.2089, 0.5506, 0.9196], ["O", 0.0017, 0.437, 0.6891], ["O", 0.1674, 0.7491, 0.69], ["O", 0.9979, 0.0102, 0.9649], ["O", 0.5041, 0.7987, 0.8959], ["O", 0.8109, 0.0673, 0.7385], ["O", 0.3392, 0.6724, 0.6275], ["O", 0.5586, 0.2656, 0.9153], ["Al", 0.0044, 0.3371, 0.9461], ["O", 0.9878, 0.9833, 0.8237], ["Sm", 0.3302, 0.4351, 0.8269], ["Sm", 0.6388, 0.7256, 0.8684], ["Sm", 0.0171, 0.8665, 0.936], ["O", 0.8116, 0.5204, 0.8981], ["O", 0.3472, 0.1583, 0.9643], ["O", 0.7568, 0.3744, 0.8378], ["Sm", 0.9587, 0.6563, 0.6569], ["Al", 0.6502, 0.1409, 0.6493], ["Al", 0.1186, 0.446, 0.8888], ["O", 0.9942, 0.5143, 0.6263], ["O", 0.4207, 0.0011, 0.7296], ["O", 0.6558, 0.3301, 0.9665]]}, "structure_after_r2scan": {"lattice_angstrom": [[9.228, 5.328, 0.0], [-9.228, 5.328, 0.0], [0.0, 0.0, 46.329]], "sites_fractional": [["Si", 0.9985, 0.5037, 0.591], ["Si", 0.1611, 0.8308, 0.5914], ["Si", 0.0007, 0.0014, 0.5927], ["Si", 0.1789, 0.3344, 0.5918], ["Si", 0.3319, 0.6708, 0.5922], ["Si", 0.3355, 0.1622, 0.5923], ["Si", 0.5087, 0.4935, 0.591], ["Si", 0.6592, 0.8249, 0.5919], ["Si", 0.5008, 0.9999, 0.5899], ["Si", 0.6681, 0.332, 0.5915], ["Si", 0.833, 0.6724, 0.5915], ["Si", 0.8267, 0.1613, 0.5917], ["C", 0.1652, 0.6661, 0.5776], ["C", 0.3316, 0.9957, 0.578], ["C", 0.1691, 0.1655, 0.5783], ["C", 0.3406, 0.504, 0.5793], ["C", 0.4987, 0.8327, 0.5775], ["C", 0.5006, 0.3271, 0.5773], ["C", 0.6657, 0.6646, 0.5772], ["C", 0.83, 0.9964, 0.5793], ["C", 0.6674, 0.1669, 0.5772], ["C", 0.8319, 0.5017, 0.5782], ["C", 0.9997, 0.8362, 0.5777], ["C", 0.002, 0.3317, 0.5807], ["Si", 0.1666, 0.6669, 0.5371], ["Si", 0.3325, 0.9991, 0.5373], ["Si", 0.1672, 0.1661, 0.5375], ["Si", 0.3352, 0.5012, 0.5377], ["Si", 0.4995, 0.8328, 0.5371], ["Si", 0.5001, 0.332, 0.537], ["Si", 0.6664, 0.6662, 0.537], ["Si", 0.8324, 0.9989, 0.5378], ["Si", 0.6667, 0.1667, 0.5368], ["Si", 0.8327, 0.5006, 0.5373], ["Si", 0.0, 0.8341, 0.5373], ["Si", 0.0003, 0.3326, 0.538], ["C", 0.1667, 0.5, 0.5237], ["C", 0.3333, 0.8333, 0.5237], ["C", 0.1667, 1.0, 0.5237], ["C", 0.3333, 0.3333, 0.5237], ["C", 0.5, 0.6667, 0.5237], ["C", 0.5, 0.1667, 0.5237], ["C", 0.6667, 0.5, 0.5237], ["C", 0.8333, 0.8333, 0.5237], ["C", 0.6667, 1.0, 0.5237], ["C", 0.8333, 0.3333, 0.5237], ["C", 0.0, 0.6667, 0.5237], ["C", 0.0, 0.1667, 0.5237], ["Si", 0.1667, 0.5, 0.4828], ["Si", 0.3333, 0.8333, 0.4828], ["Si", 0.1667, 1.0, 0.4828], ["Si", 0.3333, 0.3333, 0.4828], ["Si", 0.5, 0.6667, 0.4828], ["Si", 0.5, 0.1667, 0.4828], ["Si", 0.6667, 0.5, 0.4828], ["Si", 0.8333, 0.8333, 0.4828], ["Si", 0.6667, 1.0, 0.4828], ["Si", 0.8333, 0.3333, 0.4828], ["Si", 0.0, 0.6667, 0.4828], ["Si", 0.0, 0.1667, 0.4828], ["C", 0.1667, 0.6667, 0.4692], ["C", 0.3333, 0.0, 0.4692], ["C", 0.1667, 0.1667, 0.4692], ["C", 0.3333, 0.5, 0.4692], ["C", 0.5, 0.8333, 0.4692], ["C", 0.5, 0.3333, 0.4692], ["C", 0.6667, 0.6667, 0.4692], ["C", 0.8333, 0.0, 0.4692], ["C", 0.6667, 0.1667, 0.4692], ["C", 0.8333, 0.5, 0.4692], ["C", 0.0, 0.8333, 0.4692], ["C", 0.0, 0.3333, 0.4692], ["Si", 0.1667, 0.6667, 0.4285], ["Si", 0.3333, 0.0, 0.4285], ["Si", 0.1667, 0.1667, 0.4285], ["Si", 0.3333, 0.5, 0.4285], ["Si", 0.5, 0.8333, 0.4285], ["Si", 0.5, 0.3333, 0.4285], ["Si", 0.6667, 0.6667, 0.4285], ["Si", 0.8333, 0.0, 0.4285], ["Si", 0.6667, 0.1667, 0.4285], ["Si", 0.8333, 0.5, 0.4285], ["Si", 0.0, 0.8333, 0.4285], ["Si", 0.0, 0.3333, 0.4285], ["C", 1.0, 0.5, 0.415], ["C", 0.1667, 0.8333, 0.415], ["C", 0.0, 0.0, 0.415], ["C", 0.1667, 0.3333, 0.415], ["C", 0.3333, 0.6667, 0.415], ["C", 0.3333, 0.1667, 0.415], ["C", 0.5, 0.5, 0.415], ["C", 0.6667, 0.8333, 0.415], ["C", 0.5, 1.0, 0.415], ["C", 0.6667, 0.3333, 0.415], ["C", 0.8333, 0.6667, 0.415], ["C", 0.8333, 0.1667, 0.415], ["Si", 1.0, 0.5, 0.3741], ["Si", 0.1667, 0.8333, 0.3741], ["Si", 0.0, 0.0, 0.3741], ["Si", 0.1667, 0.3333, 0.3741], ["Si", 0.3333, 0.6667, 0.3741], ["Si", 0.3333, 0.1667, 0.3741], ["Si", 0.5, 0.5, 0.3741], ["Si", 0.6667, 0.8333, 0.3741], ["Si", 0.5, 1.0, 0.3741], ["Si", 0.6667, 0.3333, 0.3741], ["Si", 0.8333, 0.6667, 0.3741], ["Si", 0.8333, 0.1667, 0.3741], ["C", 0.1667, 0.6667, 0.3605], ["C", 0.3333, 0.0, 0.3605], ["C", 0.1667, 0.1667, 0.3605], ["C", 0.3333, 0.5, 0.3605], ["C", 0.5, 0.8333, 0.3605], ["C", 0.5, 0.3333, 0.3605], ["C", 0.6667, 0.6667, 0.3605], ["C", 0.8333, 0.0, 0.3605], ["C", 0.6667, 0.1667, 0.3605], ["C", 0.8333, 0.5, 0.3605], ["C", 0.0, 0.8333, 0.3605], ["C", 0.0, 0.3333, 0.3605], ["H", 0.1667, 0.6667, 0.3374], ["H", 0.3333, 0.0, 0.3374], ["H", 0.1667, 0.1667, 0.3374], ["H", 0.3333, 0.5, 0.3374], ["H", 0.5, 0.8333, 0.3374], ["H", 0.5, 0.3333, 0.3374], ["H", 0.6667, 0.6667, 0.3374], ["H", 0.8333, 0.0, 0.3374], ["H", 0.6667, 0.1667, 0.3374], ["H", 0.8333, 0.5, 0.3374], ["H", 0.0, 0.8333, 0.3374], ["H", 0.0, 0.3333, 0.3374], ["Si", 0.9988, 0.4995, 0.0005], ["Si", 0.1648, 0.8304, 0.001], ["Si", 0.9994, 0.0048, 0.9996], ["Si", 0.1652, 0.3333, 0.9992], ["Si", 0.3285, 0.6692, 0.0004], ["Si", 0.3316, 0.1653, 0.9996], ["Si", 0.4992, 0.5021, 0.9991], ["Si", 0.6651, 0.8363, 0.9991], ["Si", 0.5002, 0.0022, 0.0015], ["Si", 0.6643, 0.3339, 0.0018], ["Si", 0.8341, 0.6709, 0.9985], ["Si", 0.8354, 0.1708, 0.0015], ["C", 0.1629, 0.6646, 0.0147], ["C", 0.3323, 0.999, 0.0136], ["C", 0.1677, 0.169, 0.0132], ["C", 0.3321, 0.5021, 0.0125], ["C", 0.4982, 0.8341, 0.0133], ["C", 0.4974, 0.3346, 0.0137], ["C", 0.667, 0.67, 0.0123], ["C", 0.8312, 0.0016, 0.0136], ["C", 0.6672, 0.1681, 0.0146], ["C", 0.833, 0.5025, 0.0127], ["C", 0.9997, 0.8359, 0.0131], ["C", 0.0001, 0.3351, 0.014], ["Si", 0.1657, 0.6658, 0.0548], ["Si", 0.333, 0.9997, 0.0544], ["Si", 0.1673, 0.1672, 0.054], ["Si", 0.333, 0.5, 0.0538], ["Si", 0.4997, 0.8332, 0.0543], ["Si", 0.4989, 0.3336, 0.0543], ["Si", 0.667, 0.6676, 0.0537], ["Si", 0.8328, 0.9998, 0.0542], ["Si", 0.6668, 0.1666, 0.0549], ["Si", 0.8336, 0.5009, 0.0541], ["Si", 0.9996, 0.8336, 0.054], ["Si", 0.0002, 0.3336, 0.0546], ["C", 0.1667, 0.5, 0.0678], ["C", 0.3333, 0.8333, 0.0678], ["C", 0.1667, 1.0, 0.0678], ["C", 0.3333, 0.3333, 0.0678], ["C", 0.5, 0.6667, 0.0678], ["C", 0.5, 0.1667, 0.0678], ["C", 0.6667, 0.5, 0.0678], ["C", 0.8333, 0.8333, 0.0678], ["C", 0.6667, 1.0, 0.0678], ["C", 0.8333, 0.3333, 0.0678], ["C", 0.0, 0.6667, 0.0678], ["C", 0.0, 0.1667, 0.0678], ["Si", 0.1667, 0.5, 0.1087], ["Si", 0.3333, 0.8333, 0.1087], ["Si", 0.1667, 1.0, 0.1087], ["Si", 0.3333, 0.3333, 0.1087], ["Si", 0.5, 0.6667, 0.1087], ["Si", 0.5, 0.1667, 0.1087], ["Si", 0.6667, 0.5, 0.1087], ["Si", 0.8333, 0.8333, 0.1087], ["Si", 0.6667, 1.0, 0.1087], ["Si", 0.8333, 0.3333, 0.1087], ["Si", 0.0, 0.6667, 0.1087], ["Si", 0.0, 0.1667, 0.1087], ["C", 0.1667, 0.6667, 0.1223], ["C", 0.3333, 0.0, 0.1223], ["C", 0.1667, 0.1667, 0.1223], ["C", 0.3333, 0.5, 0.1223], ["C", 0.5, 0.8333, 0.1223], ["C", 0.5, 0.3333, 0.1223], ["C", 0.6667, 0.6667, 0.1223], ["C", 0.8333, 0.0, 0.1223], ["C", 0.6667, 0.1667, 0.1223], ["C", 0.8333, 0.5, 0.1223], ["C", 0.0, 0.8333, 0.1223], ["C", 0.0, 0.3333, 0.1223], ["Si", 0.1667, 0.6667, 0.1631], ["Si", 0.3333, 0.0, 0.1631], ["Si", 0.1667, 0.1667, 0.1631], ["Si", 0.3333, 0.5, 0.1631], ["Si", 0.5, 0.8333, 0.1631], ["Si", 0.5, 0.3333, 0.1631], ["Si", 0.6667, 0.6667, 0.1631], ["Si", 0.8333, 0.0, 0.1631], ["Si", 0.6667, 0.1667, 0.1631], ["Si", 0.8333, 0.5, 0.1631], ["Si", 0.0, 0.8333, 0.1631], ["Si", 0.0, 0.3333, 0.1631], ["C", 1.0, 0.5, 0.1765], ["C", 0.1667, 0.8333, 0.1765], ["C", 0.0, 0.0, 0.1765], ["C", 0.1667, 0.3333, 0.1765], ["C", 0.3333, 0.6667, 0.1765], ["C", 0.3333, 0.1667, 0.1765], ["C", 0.5, 0.5, 0.1765], ["C", 0.6667, 0.8333, 0.1765], ["C", 0.5, 1.0, 0.1765], ["C", 0.6667, 0.3333, 0.1765], ["C", 0.8333, 0.6667, 0.1765], ["C", 0.8333, 0.1667, 0.1765], ["Si", 1.0, 0.5, 0.2174], ["Si", 0.1667, 0.8333, 0.2174], ["Si", 0.0, 0.0, 0.2174], ["Si", 0.1667, 0.3333, 0.2174], ["Si", 0.3333, 0.6667, 0.2174], ["Si", 0.3333, 0.1667, 0.2174], ["Si", 0.5, 0.5, 0.2174], ["Si", 0.6667, 0.8333, 0.2174], ["Si", 0.5, 1.0, 0.2174], ["Si", 0.6667, 0.3333, 0.2174], ["Si", 0.8333, 0.6667, 0.2174], ["Si", 0.8333, 0.1667, 0.2174], ["C", 0.1667, 0.6667, 0.231], ["C", 0.3333, 0.0, 0.231], ["C", 0.1667, 0.1667, 0.231], ["C", 0.3333, 0.5, 0.231], ["C", 0.5, 0.8333, 0.231], ["C", 0.5, 0.3333, 0.231], ["C", 0.6667, 0.6667, 0.231], ["C", 0.8333, 0.0, 0.231], ["C", 0.6667, 0.1667, 0.231], ["C", 0.8333, 0.5, 0.231], ["C", 0.0, 0.8333, 0.231], ["C", 0.0, 0.3333, 0.231], ["H", 0.1667, 0.6667, 0.2541], ["H", 0.3333, 0.0, 0.2541], ["H", 0.1667, 0.1667, 0.2541], ["H", 0.3333, 0.5, 0.2541], ["H", 0.5, 0.8333, 0.2541], ["H", 0.5, 0.3333, 0.2541], ["H", 0.6667, 0.6667, 0.2541], ["H", 0.8333, 0.0, 0.2541], ["H", 0.6667, 0.1667, 0.2541], ["H", 0.8333, 0.5, 0.2541], ["H", 0.0, 0.8333, 0.2541], ["H", 0.0, 0.3333, 0.2541], ["O", 0.9269, 0.3912, 0.7731], ["Sm", 0.5762, 0.0982, 0.8165], ["Sm", 0.9723, 0.3956, 0.8247], ["O", 0.5102, 0.0082, 0.6253], ["Sm", 0.6687, 0.4891, 0.9321], ["O", 0.008, 0.4935, 0.9638], ["O", 0.5039, 0.5088, 0.964], ["Al", 0.8904, 0.7528, 0.808], ["O", 0.6386, 0.8027, 0.6269], ["O", 0.6453, 0.0002, 0.6762], ["O", 0.9591, 0.8717, 0.8902], ["O", 0.2555, 0.0134, 0.6859], ["Al", 0.6876, 0.4533, 0.8219], ["Sm", 0.4452, 0.5901, 0.6528], ["Sm", 0.9371, 0.2109, 0.7181], ["O", 0.2189, 0.2194, 0.7192], ["O", 0.6169, 0.933, 0.798], ["Sm", 0.9624, 0.0535, 0.8613], ["O", 0.4544, 0.6083, 0.8298], ["O", 0.2051, 0.3432, 0.6273], ["O", 0.7707, 0.6293, 0.8365], ["O", 0.6629, 0.0455, 0.9141], ["Sm", 0.1114, 0.8538, 0.7206], ["Sm", 0.4211, 0.6115, 0.9301], ["O", 0.4944, 0.1789, 0.7684], ["O", 0.1434, 0.4632, 0.7339], ["O", 0.5445, 0.5435, 0.9018], ["Al", 0.3458, 0.002, 0.768], ["O", 0.6697, 0.3214, 0.6271], ["O", 0.8015, 0.7732, 0.7783], ["O", 0.4223, 0.3556, 0.677], ["Al", 0.4992, 0.1694, 0.9494], ["O", 0.5429, 0.4191, 0.7372], ["O", 0.0448, 0.2083, 0.7642], ["O", 0.566, 0.2017, 0.6729], ["Sm", 0.0177, 0.3398, 0.6485], ["O", 0.943, 0.2859, 0.909], ["O", 0.1476, 0.3303, 0.9644], ["O", 0.7111, 0.4614, 0.7833], ["O", 0.2411, 0.4962, 0.6816], ["Al", 0.1244, 0.5383, 0.7012], ["O", 0.3526, 0.9137, 0.7985], ["O", 0.0557, 0.514, 0.8652], ["O", 0.9199, 0.8099, 0.691], ["O", 0.9353, 0.6296, 0.7382], ["O", 0.529, 0.4759, 0.626], ["Al", 0.6813, 0.0196, 0.9495], ["Al", 0.1543, 0.6551, 0.9441], ["O", 0.3135, 0.68, 0.9652], ["Al", 0.5724, 0.3674, 0.6546], ["O", 0.1885, 0.0162, 0.7604], ["Al", 0.8945, 0.5393, 0.7713], ["Sm", 0.3703, 0.4779, 0.722], ["O", 0.4997, 0.3481, 0.8169], ["O", 0.1478, 0.8229, 0.6268], ["O", 0.6561, 0.8546, 0.9634], ["Sm", 0.4042, 0.7272, 0.795], ["Sm", 0.7233, 0.2629, 0.8877], ["O", 0.5231, 0.0244, 0.9649], ["Al", 0.517, 0.3531, 0.7751], ["Al", 0.1935, 0.1822, 0.7561], ["O", 0.3325, 0.3301, 0.7745], ["Sm", 0.8119, 0.9129, 0.6605], ["O", 0.192, 0.478, 0.7988], ["Al", 0.5846, 0.9373, 0.8837], ["Al", 0.0912, 0.3948, 0.7684], ["O", 0.1046, 0.7239, 0.9147], ["Sm", 0.2005, 0.1645, 0.6622], ["Sm", 0.323, 0.8888, 0.6562], ["O", 0.9781, 0.6474, 0.8022], ["O", 0.8957, 0.1651, 0.8247], ["Sm", 0.8401, 0.995, 0.787], ["O", 0.5712, 0.6942, 0.6955], ["O", 0.439, 0.6801, 0.75], ["O", 0.3426, 0.1564, 0.6272], ["O", 0.9792, 0.1427, 0.6774], ["O", 0.1592, 0.8075, 0.966], ["O", 0.0018, 0.0143, 0.628], ["Sm", 0.553, 0.878, 0.7213], ["O", 0.1508, 0.3153, 0.865], ["O", 0.7108, 0.5046, 0.6784], ["Sm", 0.4479, 0.1955, 0.7125], ["O", 0.8378, 0.1784, 0.9647], ["O", 0.5502, 0.0522, 0.8623], ["O", 0.838, 0.6735, 0.9628], ["O", 0.7278, 0.9285, 0.8664], ["Sm", 0.9857, 0.6811, 0.8736], ["Sm", 0.7346, 0.6303, 0.7198], ["O", 0.807, 0.1578, 0.6283], ["O", 0.8327, 0.6908, 0.6262], ["O", 0.178, 0.5117, 0.9213], ["O", 0.9511, 0.4065, 0.6893], ["O", 0.1603, 0.71, 0.6901], ["O", 0.9953, 0.0116, 0.9652], ["O", 0.472, 0.7577, 0.8922], ["O", 0.7699, 0.0116, 0.7383], ["O", 0.3291, 0.6841, 0.6276], ["O", 0.5476, 0.2449, 0.9157], ["Al", 0.0098, 0.3375, 0.9452], ["O", 0.9693, 0.9274, 0.8236], ["Sm", 0.3081, 0.3815, 0.8256], ["Sm", 0.6211, 0.6888, 0.8646], ["Sm", 0.019, 0.8653, 0.9363], ["O", 0.8038, 0.5023, 0.8946], ["O", 0.3422, 0.1519, 0.9646], ["O", 0.7405, 0.3363, 0.8368], ["Sm", 0.9316, 0.6286, 0.6595], ["Al", 0.6471, 0.1286, 0.6496], ["Al", 0.0991, 0.4146, 0.8888], ["O", 0.9933, 0.5103, 0.6263], ["O", 0.3739, 0.9448, 0.7335], ["O", 0.6513, 0.3197, 0.9667]]}, "definitions": "The barrier for holes is the channel's valence edge less the insulator's, and that for electrons is the insulator's conduction edge less the channel's. By our own rule, the glass's valence edge passes over one filled level for every 20 anions, which in oxides usually puts it 0.2 to 0.7 eV under the highest, and with nitrogen can put it further. Its conduction edge passes over up to as many empty levels that are spread over fewer than ten atoms.", "run_times": ["r²SCAN and HSE06 on the channel's crystal in our DFT code (8 atoms): 8 s on 16 vCPUs (Intel Xeon).", "melt, quench and vibrations of the glass with PET-MAD, 6 runs (105 atoms): 971 to 1,984 s each on 4 vCPUs (AMD EPYC, Intel Xeon).", "r²SCAN relaxation of the glass in our DFT code, 6 runs (105 atoms): 151 to 386 s each on 16 vCPUs (Intel Xeon).", "levels of the glass in our DFT code, once with HSE06 and twice with dielectric-dependent PBE0, 6 runs (105 atoms): 282 to 460 s each on 16 vCPUs (Intel Xeon).", "melt and quench of the insulator on the channel with PET-MAD, 10 runs (280 atoms): 544 to 1,414 s each on 16 vCPUs (AMD EPYC, Intel Xeon).", "r²SCAN relaxation of the stack in our DFT code, 10 runs (376 atoms): 192 to 633 s each on 16 vCPUs (Intel Xeon)."]}